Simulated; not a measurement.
{"material": "amorphous Fe₃₆Co₃₄B₃₀", "nominal_atomic_percent": {"B": 30.0, "Co": 34.0, "Fe": 36.0}, "how_its_cells_were_made": "The learned potential PET-OMat-S 1.0 cooled 4 melts of about 100 atoms (starting temperature 2500 to 2700 K) at 68 to 73 K/ps, with its pressure corrected to DFT's, to 45% of their starting temperature, and then to 300 K in a few ps. VASP, in r²SCAN at one k-point, with collinear spin from a ferromagnetic start, then relaxed each glass's atoms and volume at 0 K. So fast a quench leaves more disorder than a real glass has, and the composition may really crystallise or unmix.", "cell": "Number 1 of 4. One cell's values scatter about the glass's.", "atoms_in_the_cell": {"B": 30, "Co": 34, "Fe": 36}, "structure": {"method": "A learned potential's quench, relaxed in r²SCAN by VASP.", "cubic_cell_side_angstrom": 9.826, "positions_angstrom": {"B": [[2.29, 8.12, 7.08], [5.17, 4.88, 0.51], [5.41, 5.19, 3.55], [1.28, 5.61, 3.85], [5.74, 8.22, 3.06], [7.97, 5.26, 2.73], [7.49, 6.41, 8.23], [3.09, 9.55, 1.84], [2.03, 4.32, 3.01], [5.0, 8.95, 5.84], [0.5, 9.39, 4.77], [3.96, 0.53, 5.69], [5.76, 0.95, 1.21], [2.06, 2.79, 6.53], [3.93, 2.25, 8.85], [1.65, 8.43, 2.1], [5.64, 2.58, 8.29], [8.78, 9.77, 1.02], [9.29, 6.35, 7.22], [6.55, 7.76, 1.54], [8.15, 0.78, 3.8], [8.28, 8.07, 1.6], [9.19, 3.78, 5.35], [7.51, 0.12, 8.01], [0.64, 2.34, 0.49], [2.73, 5.47, 7.71], [4.65, 8.54, 9.07], [9.04, 8.08, 4.63], [1.21, 6.37, 0.45], [5.19, 5.01, 5.25]], "Co": [[2.08, 3.81, 8.46], [9.51, 9.13, 2.88], [7.26, 8.87, 9.78], [2.75, 2.73, 0.56], [0.67, 4.76, 7.0], [7.48, 1.74, 0.33], [0.05, 2.4, 6.7], [9.3, 0.68, 9.01], [3.5, 4.36, 6.21], [1.78, 1.58, 8.4], [4.02, 1.6, 2.3], [5.98, 5.78, 6.95], [8.75, 8.12, 8.11], [2.29, 6.22, 2.13], [3.92, 2.09, 6.94], [5.11, 3.21, 4.15], [7.11, 9.66, 2.34], [2.09, 0.18, 3.55], [1.39, 6.79, 8.33], [3.61, 7.98, 3.03], [3.84, 4.17, 2.11], [6.0, 0.82, 6.42], [9.03, 1.64, 2.15], [7.57, 6.2, 0.85], [7.2, 4.78, 4.57], [8.14, 4.54, 6.94], [7.56, 2.13, 7.72], [1.36, 3.86, 4.91], [6.33, 4.33, 2.06], [7.74, 7.13, 6.02], [5.23, 2.76, 0.48], [3.49, 0.53, 0.0], [3.75, 9.46, 7.5], [5.61, 6.75, 9.36]], "Fe": [[0.19, 1.63, 4.4], [1.75, 0.53, 6.2], [4.02, 6.97, 7.48], [6.91, 4.3, 9.06], [7.68, 2.34, 5.13], [5.39, 7.12, 4.84], [6.67, 2.16, 2.78], [1.61, 2.39, 2.53], [3.45, 5.6, 4.14], [8.71, 0.21, 6.21], [1.26, 7.61, 3.94], [6.92, 9.12, 4.78], [8.5, 3.84, 1.19], [0.07, 8.08, 0.38], [1.23, 0.43, 1.02], [9.37, 3.24, 8.83], [0.41, 8.06, 6.29], [9.3, 5.63, 9.23], [5.93, 3.45, 6.44], [9.66, 6.34, 2.16], [9.41, 5.91, 4.94], [4.99, 8.95, 1.21], [1.98, 6.31, 5.91], [3.2, 5.6, 0.0], [4.98, 6.44, 1.98], [3.1, 8.39, 5.27], [9.49, 3.93, 3.27], [1.33, 9.21, 8.46], [6.22, 8.31, 7.44], [7.59, 7.17, 3.36], [1.09, 4.36, 1.01], [2.79, 8.03, 0.37], [4.53, 4.35, 8.4], [3.04, 2.17, 4.6], [5.63, 0.64, 8.85], [4.79, 0.13, 3.87]]}}, "density": {"method": "The volume that VASP's r²SCAN gave after the learned potential's quench.", "known_error": "Against 31 measured amorphous metals it was 3% high on average, and its root-mean-square error in a change was 9%.", "g_per_cm3": 7.59}}